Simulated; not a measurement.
{"formula": "HfZrNi2Cu2In2", "space_group": "P-4m2", "property": "plasma frequency and Fermi velocity", "method": {"name": "r²SCAN", "program": "The DFT code and BoltzTraP2 26.3.1", "known_error": "In our tests on 28 metals, its plasma frequencies missed the measured ones by 13% in the median and were mostly too high, most of all in the magnets Fe and FeSn, at 1.7 and 2.6 times the measured."}, "notes": ["BoltzTraP2 interpolated the bands from 168 irreducible k-points. The sums over the Fermi surface are at 300 K, without spin–orbit coupling. The plasma frequency is Drude's, unscreened. All electrons are taken to have one mean free path λ, which isn't calculated. Correlations that make electrons heavier are left out."], "values": {"plasma_frequency_eV": 3.6, "rms_fermi_velocity_1e5_m_per_s": 4.54, "resistivity_times_mean_free_path_1e-16_ohm_m2": 17.7, "lowest_plasma_frequency_eV": 3.59, "highest_plasma_frequency_eV": 3.61, "resistivity_times_mean_free_path_along_best_axis_1e-16_ohm_m2": 17.6, "resistivity_times_mean_free_path_along_worst_axis_1e-16_ohm_m2": 18.0}, "structure": {"cell": {"a": 4.454, "c": 6.311}, "sites": [["Hf", "1a", 0, 0, 0], ["Zr", "1c", 0.5, 0.5, 0.5], ["Ni", "2g", 0, 0.5, 0.2458], ["Cu", "2g", 0, 0.5, 0.7544], ["In", "1b", 0.5, 0.5, 0], ["In", "1d", 0, 0, 0.5]], "relaxed_in": "r²SCAN", "starting_structure": "a calculated one from the Open Quantum Materials Database"}, "ground_state": {"method": "r²SCAN", "program": "dft", "energy_above_hull_meV_per_atom": 9, "magnetic_order": "none"}, "notes_on_the_results": {"notes": ["The plasma frequency is 3.61 eV in the ab plane and 3.59 along c, with a root mean square of 3.60. On their own k-mesh, these sums have 0.38 states per eV and atom at the Fermi level.", "The resistivity times λ is 17.6 × 10⁻¹⁶ Ω m² in the ab plane and 18.0 along c, with a harmonic mean of 17.7."]}, "run_times": {"this_property": ["r²SCAN single point with band energies, 2 runs (8 atoms, 392 k-points): 25 s (bands at 72 k-points) and 31 s (bands at 168 k-points) on 4 vCPUs (AMD EPYC).", "r²SCAN single point with band energies (8 atoms, 392 k-points, bands at 320 k-points): 23 s on 16 vCPUs (AMD EPYC).", "BoltzTraP2, band interpolation and Boltzmann transport, 2 runs (8 atoms, 6 bands): 4 s (72 irreducible k-points) and 4 s (168 irreducible k-points) on 4 vCPUs (AMD EPYC).", "Together these used 10 vCPU-minutes."]}}